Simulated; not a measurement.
{"formula": "YRhGe", "space_group": "Pnma", "property": "surface energy and work function", "of": {"face": "(1 0 0)", "termination": "half a plane of Y, with Rh at 1.07 Å beneath it as cut"}, "method": {"name": "r²SCAN on a slab", "program": "dft", "known_error": "In our r²SCAN tests, work functions were 0.2 eV too low on average and up to 0.7 (37 faces of 16 crystals), and five elements' mean surface energies within 21% of measurement; compounds' are untested."}, "notes": ["The surface stress is rough: in our test on one face of a metal, it went from 0.8 to 1.9 N/m with the mesh and the thickness.", "The cut leaves half of one plane on each side, and a face that ends in a whole plane can have very different values.", "The cut breaks 18.5 Y–Rh (3.00 to 3.35 Å), 15.4 Y–Ge (2.99 to 3.03 Å), 6.2 Rh–Ge (2.54 Å) and 6.2 Y–Y (3.56 Å) bonds per nm², for the two new faces together.", "The slab is bare and stoichiometric. A learned potential (PET-OMat) chose its cut and starting positions, from which r²SCAN relaxed it. A reconstruction may have been missed, and no other thickness was tried."], "structure": {"cell": {"a": 6.93, "b": 4.294, "c": 7.541}, "sites": [["Y", "4c", 0.0024, 0.25, 0.1957], ["Rh", "4c", 0.1545, 0.25, 0.5679], ["Ge", "4c", 0.2901, 0.25, 0.896]], "relaxed_in": "r²SCAN", "starting_structure": "a calculated one from the Materials Project", "slab": {"atoms": 48, "thickness_A": 13.9, "surface_cell": {"a": 4.29, "b": 15.08, "gamma": 90.0}}}, "values": {"surface_energy_J_per_m2": 1.65, "work_function_eV": 3.59, "tensile_surface_stress_averaged_over_directions_N_per_m": 1.9, "outer_atoms_move_out_from_slab_middle_A": {"Y": -0.16}}, "ground_state": {"method": "r²SCAN", "program": "dft", "energy_above_hull_meV_per_atom": 0, "magnetic_order": "none"}, "notes_on_the_results": {"notes": ["Another cut of this face gives 1.63 J/m², as the mean of its two sides."]}, "run_times": {"this_property": ["The learned potential PET-OMat, first guess at the structure, which DFT may not use (12 atoms): 11 s on 4 vCPUs (Intel Xeon).", "The learned potential PET-OMat, screening and relaxations of candidate slabs, 3 runs (at most 112 atoms): from 34 s (1 face) to 3.3 min (14 faces) on 16 vCPUs, summing to 5.2 min.", "r²SCAN relaxation in a fixed cell, 4 runs (cell with vacuum): from 28 s (24 atoms, 54 k-points, 6 steps) to 2.1 min (48 atoms, 27 k-points, 5 steps) on 16 vCPUs, summing to 5.3 min.", "r²SCAN single point, 8 runs: from 23 s (12 atoms, 936 k-points) to 81 s (48 atoms, 52 k-points, cell with vacuum) on 16 vCPUs (Intel Xeon), summing to 7.7 min.", "Together these used 4.9 vCPU-hours.", "These runs were for 4 cuts of its faces together."]}}